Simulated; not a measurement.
{"step": "RuCp(CO)2* → Ru(CO)2* + (Cp)*", "abbreviations": {"Cp": "cyclopentadienyl, C5H5"}, "face": "Ru(10-11)", "about": "Part of a network of reactions for the thermal atomic layer deposition of Ru on itself. The slab was cut from the crystal at rev-vdW-DF2's lattice (a = 2.711, c = 4.276 Å), and is 6.5 Å thick, with its lowest 50% of atoms held. In rev-vdW-DF2 its surface energy is 10% above that of the lowest face that was tried, (0001). In rev-vdW-DF2's tests of this slab with Cl, CO and an adatom, a finer k-mesh than the energies' moved an energy of adsorption by up to 0.02 eV (1.0%), a wider cell (where the site was the same) by 0.008 eV (0.4%), and more held layers by 0.09 eV (4.8%), where the percentages are of those energies' mean size.", "method": "Plane-wave PAW DFT in our DFT code. rev-vdW-DF2 made the structures and vibrations, from starts that learned potentials proposed, and r²SCAN+rVV10, optB88-vdW and RPBE are single points on those structures. optB88-vdW is close kin to rev-vdW-DF2, so their agreement shows little, and RPBE has no dispersion, so it binds large fragments too weakly. A star marks what is adsorbed. Each fragment is alone in its cell on a clean face, where a film that grows is crowded and rough. Energies are electronic, with no zero-point energy unless they say so. The slab is Ru96, with its lowest 48 atoms held, in a cell of 1.59 nm² by 25 Å, with a dipole correction. Its k-mesh is 2×2 shifted for structures and 2×2 shifted for energies, which are extrapolated from a Gaussian smearing of 0.2 eV. Each energy had a search for lower electronic states. rev-vdW-DF2's also tested for a magnet, and the other methods have spin only where it found one. Wavenumbers are with the slab held still, so by the reduced mass the stretch of a bond to one of its atoms is too low, by up to about half where that atom is much the lighter. Reactants and products are each at their lowest found, and apart, from runs that aren't among those timed here. Atoms count as bonded within 1.22 times the sum of their covalent radii plus 0.1 Å, and hollows of different stacking aren't told apart.", "search": "The learned potential PET-MAD began 64 scans, and refined the lowest, which it also tried at 24 other places. Another learned potential climbed from 32 copies of the lowest tops. DFT tried 3 of the lowest paths, and a lower one may exist. Moves between sites and conformers are taken to be faster than the step. One calculator jumped between all these structures, which is the likely cause of any warning on its trajectory's energy.", "known_errors": ["Against 15 barriers of small molecules on Ru, Rh, Ir and NiAl, derived from measurements (three are those of functionals that match molecular beams, one of them RPBE), the mean absolute error was 0.41 eV (46% of the mean size) in rev-vdW-DF2, 0.50 (55%) in r²SCAN+rVV10, 0.35 (39%) in optB88-vdW and 0.16 (18%) in RPBE. On average rev-vdW-DF2 put the 7 from the gas 0.56 eV (77%) too low, the 5 splittings on the surface 0.29 eV (31%) too low and the 3 recombinations 0.28 eV (22%) too high. In rev-vdW-DF2, 29 differences between them of over 0.2 eV (0.87 on average) were 58% off, and 86% had the right sign. So rev-vdW-DF2 missed our pass mark (0.2 eV and 25%, with differences under 50% off and 85% right in sign). RPBE met it. Trends between faces are barely tested. No measured case had a halogen, a precursor or a large ligand, or was on Mo or a silicide.", "In all 26 whole reactions that were checked against tabulated enthalpies (of metal halides, carbonyls and RuO₄), all four methods put the way from the gaseous precursor to the film too far uphill, by a mean 1.6 to 1.9 eV a molecule (47% to 57% of the mean size). Their spread doesn't show this error, and how it's shared among the steps is unknown.", "A random 162 steps were searched again on PET-MAD alone, about three times as hard and from another seed. In rev-vdW-DF2 its top was over 0.1 eV lower (about 14% of a typical barrier) in 24, and that much higher in 11. Only 10 of the lower ones were converged saddles that lead to the products, and those were at most 0.5 eV lower.", "As a test of the program alone, VASP made r²SCAN+rVV10 single points on the same structures for 1099 steps of smaller fragments without spin. Its barriers differed from our DFT code's by a mean 0.004 eV (0.6% of their mean size), and by at most 0.03."], "outcome": "The top is a saddle that was converged on DFT's forces, with a negative curvature along its mode. DFT relaxations from its two sides gave the structures before and after it. Those could stop at 0.05 eV/Å, so either may be a shelf and no true minimum. It's the highest point of a path of several stages, not all of which DFT followed. The reactants are still whole on both sides of this saddle, so it only changes how they're bound. A further search went on from there towards the products, and its top lies 0.74 eV lower in rev-vdW-DF2.", "top_above_the_reactants_eV": {"r²SCAN+rVV10": 1.6, "optB88-vdW": 1.41, "RPBE": 1.57}, "reaction_energy_eV": {"rev-vdW-DF2": -0.49, "r²SCAN+rVV10": -0.58, "optB88-vdW": -0.33, "RPBE": 0.05, "range": "0.63 eV, 174% of their mean size (0.25 eV without RPBE)", "signs": "differ, but only by RPBE's"}, "rates": {"about": "By transition-state theory, at kT/h over the highest in free energy of the top and the two sides, with no tunnelling, diffusion or count of equivalent paths. Where two fragments meet, a constant is per site, and is to be multiplied by both coverages. The adsorbate's atoms vibrate harmonically on a rigid slab, with imaginary modes and those under 50 cm⁻¹ raised to that, which understates the entropy of what is loosely bound.", "°C": [200, 300, 400], "forward": {"rev-vdW-DF2_zero_point_change_to_the_top_eV": -0.11, "rev-vdW-DF2_prefactor_over_the_top_at_300_°C_per_s": "8.4e+12", "log10_rate_constant_per_s": {"rev-vdW-DF2": [-1.7, 0.9, 2.7], "r²SCAN+rVV10": [-3.0, -0.2, 1.8], "optB88-vdW": [-1.0, 1.5, 3.2], "RPBE": [-2.7, 0.1, 2.1], "range": [2.0, 1.7, 1.4], "range_without_RPBE": [2.0, 1.7, 1.4]}}, "backward": {"rev-vdW-DF2_zero_point_change_to_the_top_eV": 0.04, "rev-vdW-DF2_prefactor_over_the_top_at_300_°C_per_s": "2.0e+13", "log10_rate_constant_per_s": {"rev-vdW-DF2": [-8.1, -4.4, -1.8], "r²SCAN+rVV10": [-10.4, -6.2, -3.3], "optB88-vdW": [-5.7, -2.3, 0.0], "RPBE": [-3.3, -0.4, 1.6], "range": [7.1, 5.8, 4.9], "range_without_RPBE": [4.7, 3.9, 3.3]}}}, "in_rev-vdW-DF2": {"apart": {"RuCp(CO)2*": "Ru to 4 Ru; C to 2 Ru; O to 2 Ru; C to 3 Ru; O to 1 Ru", "Ru(CO)2*": "Ru to 4 Ru; C to 3 Ru (×2); O to 1 Ru", "(Cp)*": "C to 1 Ru (×3); C to 2 Ru (×2)"}, "along_the_path": {"before": {"eV_against_the_top_on_the_structures_mesh": -0.05, "parting_Ru1–C4_Å": 2.18, "bonded": "Ru to 3 Ru; C to 1 Ru; C to 2 Ru (×2); O to 2 Ru"}, "top": {"eV_against_the_top_on_the_structures_mesh": 0.0, "parting_Ru1–C4_Å": 2.16, "bonded": "Ru to 3 Ru; C to 1 Ru; C to 2 Ru (×2); O to 2 Ru"}, "after": {"eV_against_the_top_on_the_structures_mesh": -0.71, "parting_Ru1–C4_Å": 2.81, "bonded": "Ru to 4 Ru; C to 2 Ru (×3); C to 1 Ru (×2); O to 2 Ru"}}, "at_the_top": {"bonds_to_the_slab_Å": {"Ru1–Ru(s)": [2.5, 2.75, 2.89], "C8–Ru(s)": [2.29], "C10–Ru(s)": [2.14, 2.44], "C14–Ru(s)": [2.09, 2.13], "O15–Ru(s)": [2.16, 2.18]}, "own_bonds_Å": {"Ru1–C4": 2.16, "C2–C4": 1.44, "Ru1–C6": 2.25, "C4–C6": 1.44, "C6–C8": 1.46, "C2–C10": 1.49, "C8–C10": 1.46, "C10–H11": 1.14, "Ru1–C12": 1.86, "C12–O13": 1.16, "Ru1–C14": 2.1, "C14–O15": 1.33}, "bader_charge_e": -0.89, "bader_charges_e": {"Ru1": 0.53, "C2": -0.13, "C4": -0.11, "C6": -0.1, "C8": -0.11, "C10": -0.19, "C12": 0.87, "O13": -1.12, "C14": 0.21, "O15": -1.03}, "work_function_eV": {"clean": 5.2, "with_it": 4.86}, "d_band_centre_of_the_bonded_atoms_when_clean_eV": -1.38, "largest_move_of_a_slab_atom_Å": 0.15, "wavenumbers_cm-1": "25i 46 59 75 109 114 147 178 248 251 266 300 352 380 420 446 485 491 500 552 581 703 723 752 779 813 850 864 921 984 1011 1024 1036 1044 1155 1239 1279 1321 1351 1922 2488 3026 3062 3120 3133", "structure_Å": "Ru1 0.00 0.00 1.98; C2 1.88 -1.67 2.40; H3 1.81 -2.76 2.35; C4 1.29 -0.89 3.46; H5 0.75 -1.31 4.31; C6 1.76 0.46 3.32; H7 1.60 1.26 4.03; C8 2.84 0.46 2.33; H9 3.66 1.19 2.39; C10 3.00 -0.89 1.81; H11 4.04 -1.37 1.80; C12 -1.50 -0.32 3.03; O13 -2.47 -0.53 3.64; C14 -0.66 1.86 1.27; O15 0.09 2.94 1.49; Ru(s) -0.37 0.58 -0.41; Ru(s) 2.22 0.22 0.15; Ru(s) 0.47 -1.90 0.05; Ru(s) 4.23 -1.49 -0.21; Ru(s) -2.37 2.21 0.12; Ru(s) 1.35 2.70 -0.27; Ru(s) -0.69 4.40 0.09"}}, "notes": ["Whatever has over nine atoms other than H is in a wider cell than the rest. Each energy is taken against its own cell's clean slab."], "run_times": ["a search for a fragment's poses with the learned potential PET-MAD (111 atoms): 1,028 s on 16 vCPUs (AMD EPYC).", "a search for a step's saddles with the learned potential PET-MAD, 2 runs (111 atoms): 3,966 to 5,846 s each on 16 vCPUs (AMD EPYC, Intel Xeon).", "rev-vdW-DF2 search for a saddle and its ends in our DFT code, with the learned potential PET-MAD choosing the steps, 2 runs (111 atoms): 4,835 to 6,479 s each on 16 vCPUs (AMD EPYC, Intel Xeon).", "rev-vdW-DF2 relaxation of a slab in our DFT code (96 atoms): 107 s on 16 vCPUs (Intel Xeon).", "rev-vdW-DF2 single point on a slab in our DFT code, with a search for lower electronic states, 3 runs (96 to 111 atoms): 45 to 2,539 s each on 16 vCPUs (AMD EPYC, Intel Xeon).", "r²SCAN+rVV10 single point on a slab in our DFT code, with a search for lower electronic states, 2 runs (96 to 111 atoms): 305 to 422 s each on 16 vCPUs (AMD EPYC, Intel Xeon).", "optB88-vdW single point on a slab in our DFT code, with a search for lower electronic states, 2 runs (96 to 111 atoms): 58 to 89 s each on 16 vCPUs (AMD EPYC).", "RPBE single point on a slab in our DFT code, with a search for lower electronic states, 2 runs (96 to 111 atoms): 39 to 177 s each on 16 vCPUs (AMD EPYC, Intel Xeon).", "searches for saddles and their ends with a learned potential, and not DFT (111 atoms): 12 s on one shared H100.", "rev-vdW-DF2 force constants of an adsorbate by finite differences in our DFT code, 3 runs (111 atoms): 976 to 1,264 s each on 16 vCPUs (AMD EPYC)."]}